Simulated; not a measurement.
{"formula": "TaCrSi", "space_group": "Pnma", "property": "electric field gradients and quadrupole couplings", "method": {"name": "r²SCAN", "program": "dft", "known_error": "In our tests on 74 crystals, none a known magnet or with a U, 83 quadrupole couplings lay typically 10% from the measured ones, but small ones can be far off, and in four salts with nearly degenerate d orbitals Fe's Mössbauer splittings were mostly 1.6 to 3 times too large."}, "notes": ["The gradients are for atoms at rest. Vzz is the tensor's principal value of largest size. A coupling is the size of eQVzz/h, for the isotope's tabulated quadrupole moment Q (Stone, IAEA, INDC(NDS)-0833, 2021).", "Spin–orbit coupling is left out, which can move the gradients at and beside Ta. In our tests it moved some heavy elements' by next to nothing, and Bi's in Bi₂Se₃ by over half.", "The gradients are those of the magnetic state, whose order, uneven filling of the orbitals or slight distortion can give a site a gradient or an asymmetry that the structure's symmetry forbids. Where it makes a site's atoms differ, the largest is given. An NQR line leaves out the hyperfine field of that order, which would split it.", "The remaining notes are on the crystal's structure and ground state.", "r²SCAN can give a metal moments that are too large, or that the real one lacks, and can choose the wrong order."], "caution": "Some of these results are doubtful; see the notes after them.", "values": {"sites": {"Ta": {"Vzz_1e21_V_per_m2": 9.8, "asymmetry": 0.33, "isotope": "181Ta", "quadrupole_coupling_size_MHz": 751, "highest_NQR_line_MHz": 159}, "Cr": {"Vzz_1e21_V_per_m2": 2.42, "asymmetry": 0.28, "Vzz_axis": "at 52° to its shortest bond (to Si)", "isotope": "53Cr", "quadrupole_coupling_size_MHz": 8.79, "highest_NQR_line_MHz": 4.45}, "Si": {"Vzz_1e21_V_per_m2": -0.71, "asymmetry": 0.92}}}, "structure": {"cell": {"a": 6.246, "b": 3.675, "c": 7.53}, "sites": [["Ta", "4c", 0.0343, 0.25, 0.1731], ["Cr", "4c", 0.1383, 0.25, 0.5549], ["Si", "4c", 0.2597, 0.25, 0.8639]], "relaxed_in": "r²SCAN", "starting_structure": "a calculated one from the Alexandria database"}, "ground_state": {"method": "r²SCAN", "program": "dft", "energy_above_hull_meV_per_atom": 0, "magnetic_order": "antiferromagnetic"}, "notes_on_the_results": {"notes": ["By Löwdin's projections, Cr's d orbitals hold 5.16 electrons, and dxy + dx²−y² − (dxz + dyz)/2 − dz² is +0.09, with z along the axis of Vzz. These counts move charge from anions to cations, so they compare only between sites with like neighbours, and to about 0.03 electron. A positive imbalance makes Vzz more positive, but uneven p orbitals, which aren't counted, often outweigh it.", "At Ta and Si, a coarser mesh of k-points may change the gradient by up to a quarter, or by 0.04 × 10²¹ V/m² where it is small.", "Where the asymmetry is near 1, Vzz's sign and axis say little."]}, "run_times": {"this_property": ["r²SCAN single point with electric field gradients, 2 runs (12 atoms, spin-polarised): 54 s (500 k-points) and 1.7 min (1,008 k-points) on 16 vCPUs (AMD EPYC).", "r²SCAN single point (12 atoms, 500 k-points, spin-polarised): 78 s on 16 vCPUs (AMD EPYC).", "Together these used 62 vCPU-minutes."]}}